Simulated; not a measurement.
{"formula": "Sr3Pt2Zn9", "space_group": "Immm", "property": "optical response and colour of a metal", "method": {"name": "r²SCAN", "program": "dft", "known_error": "In our tests on 21 metals, its reflectance near 633 nm missed the measured one by 4 percentage points in the median, but by 19 to 28 in copper, TiN and AuAl₂, and in an earlier test by 38 in VN."}, "notes": ["The spectrum is that of independent particles, without local fields or spin–orbit coupling. The free electrons' damping isn't calculated, but taken as 0.1 eV. The transitions between bands are smeared by 0.1 eV, and their lifetimes, which would smooth peaks and dips, are left out.", "A reflectance is a flat surface's at normal incidence, and the colour is that of its mirror reflection in daylight. They and ε are means over polarisations. The film is free-standing and has that mean ε, and the sunlight is AM1.5G. The sphere is far smaller than the wavelength, and a value for a range is a mean over photon energy.", "The lowest plasmon is taken as the first energy at which ε₁ rises through zero with an ε₂ under 2, or under 5 if that zero is sharp. The strongest peak of energy loss can lie far higher. Over 8 eV ε₁ often grazes zero, so the plasmon can be many eV wide, and another zero could have counted. Its energy hasn't been tested against measurement."], "values": {"unscreened_plasma_energy_of_free_electrons_eV": 4.19, "least_unscreened_plasma_energy_over_polarisations_eV": 3.48, "polarisation_of_plasmon_and_onset": "along a", "lowest_plasmon_eV": 11.68, "interband_onset_eV": null, "reflectance_percent": {"450 nm": 54, "550 nm": 67, "633 nm": 68, "650 nm": 69}, "permittivity_at_633_nm": {"ε1": -12, "ε2": 14}, "interband_ε2": {"0.5 eV": 114, "0.75 eV": 60, "1 eV": 37, "1.25 eV": 27, "1.5 eV": 21, "2 eV": 13, "3 eV": 8.0, "5 eV": 4.5}, "plasmonic_quality_−ε1/ε2_at_633_nm": 0.82, "colour_CIELAB": {"L*": 85, "a*": -2, "b*": 11, "C*": 11}, "sunlight_absorbed_by_an_opaque_piece_percent": 30, "daylight_through_a_10_nm_film_percent": 33, "width_of_hyperbolic_range_eV": 0.0, "absorption_of_a_small_sphere_in_water_um2_per_um3": {"400 to 700 nm": 26, "700 to 1350 nm": 4.2}, "mean_interband_ε2_from_800_to_2500_nm": 46}, "structure": {"cell": {"a": 4.39, "b": 9.545, "c": 13.101}, "sites": [["Sr", "2a", 0, 0, 0], ["Sr", "4i", 0, 0, 0.3098], ["Pt", "4h", 0, 0.216, 0.5], ["Zn", "2d", 0.5, 0, 0.5], ["Zn", "8l", 0, 0.2847, 0.1169], ["Zn", "8l", 0, 0.3462, 0.3271]], "relaxed_in": "r²SCAN", "starting_structure": "a calculated one from the Alexandria database"}, "ground_state": {"method": "r²SCAN", "program": "dft", "energy_above_hull_meV_per_atom": 70, "magnetic_order": "none"}, "notes_on_the_results": {"notes": ["The free electrons' plasma energy is 4.19 eV (4.8 along a, 3.5 along b and 4.2 along c). The plasmon is given for light polarised along a, where the crystal conducts best. With the transitions between bands, the lowest plasmon lies at 11.68 eV, where that polarisation's ε₁ rises through zero and ε₂, with the free electrons' part, is 0.96.", "For light polarised along a, the ε₂ of the transitions between bands is already over 1 at 0.3 eV, the lowest energy that is looked at, so no onset is given. A clear window, in which it stays under 1 just above the plasmon, is looked for only where the plasmon lies under 5 eV.", "The absorption of a small sphere of it in water has no strong, clear peak between 0.5 and 5 eV, but rises to 97 μm² per μm³ by 5 eV. The sphere's plasmon needs ε₁ near −3.5 and a small ε₂.", "From 6.92 eV to 7.56 eV, ε₁ is negative for one polarisation and positive for another. But to count as hyperbolic it has to be larger in size than ε₂ in both, and no such range is 0.05 eV wide. Within that stretch it comes nearest at 7.16 eV, where ε is −0.99 + 3.0i along a, 0.23 + 2.6i along b and −0.43 + 2.9i along c."]}, "run_times": {"this_property": ["r²SCAN single point with independent-particle optics (14 atoms, 288 k-points, 144-point k-mesh for the optics, 194 bands, k·p interpolation between the k-points): 72 s on 16 vCPUs (AMD EPYC)."]}}